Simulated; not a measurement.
{"formula": "CaSnSiO5", "space_group": "C2/c", "property": "relaxed structure and ground state", "method": {"name": "BLYP", "program": "dft", "in_general": "The crystal is relaxed with density functional theory in a plane-wave PAW code, using BLYP, a GGA functional, with spin. DFT starts from a learned potential's guess (PET-MAD or PET-OMat) where that lies near the starting structure, and from the starting structure too where the guess goes far. A few collinear magnetic orders are tried wherever a moment survives, and the relaxation keeps the starting symmetry unless such an order lowers it. All this is at 0 K, for perfectly ordered crystals, without zero-point energy, spin–orbit coupling, a Hubbard U or long-range dispersion forces."}, "structure": {"cell": {"a": 6.884, "b": 9.042, "c": 7.342, "beta": 113.93}, "sites": [["Ca", "4e", 0, 0.3354, 0.25], ["Sn", "4a", 0, 0, 0], ["Si", "4e", 0, 0.6794, 0.25], ["O", "4e", 0, 0.0875, 0.25], ["O", "8f", 0.1051, 0.2158, 0.627], ["O", "8f", 0.1749, 0.4364, 0.9068]], "relaxed_in": "BLYP", "starting_structure": "a measured one from the Crystallography Open Database", "before_relaxation": {"space_group": "C2/c", "cell": {"a": 6.668, "b": 8.89, "c": 7.152, "beta": 113.36}, "sites": [["Ca", "4e", 0, 0.3372, 0.25], ["Sn", "4a", 0, 0, 0], ["Si", "4e", 0, 0.6815, 0.25], ["O", "4e", 0, 0.087, 0.25], ["O", "8f", 0.112, 0.2116, 0.63], ["O", "8f", 0.176, 0.4321, 0.9147]]}}, "values": {"volume_Å3_per_atom": 13.05, "density_g_per_cm3": 4.24, "formation_energy_eV_per_atom": -2.526, "band_gap_eV": 3.05, "least_direct_gap_eV": 3.09, "magnetic_order": "none"}, "measured": ["Measured at an unlisted temperature: a = 6.668 Å, b = 8.890 Å, c = 7.152 Å and β = 113.36° (Rath et al., American Mineralogist 88, 293, 2003; COD 9002892). The relaxed volume is 7.3% larger. In the measured cell, the relaxed fractional coordinates put every atom within 0.07 Å of its measured place."], "notes_on_the_results": {"notes": ["Relaxed CaSnSiO₅: space group C2/c, 16 atoms in the primitive cell, 13.05 Å³ per atom, 4.24 g/cm³", "Neighbours: Ca has 7 O at 2.24 to 2.78 Å [2 more O at 3.33 Å]. Sn has 6 O (2 at 2.00, 2 at 2.14 and 2 at 2.16 Å) [SnO₆ octahedron, angles 85 to 95°]. Si has 4 O at 1.66 Å [SiO₄ tetrahedron, angles 102 to 113°]. O1 has 2 Sn at 2.00 Å (133° apart) and 1 Ca at 2.24 Å. O2 has 1 Si at 1.66 Å, 1 Sn at 2.16 Å (Si–O–Sn 127°) and 2 Ca at 2.54 and 2.78 Å. O3 has 1 Si at 1.66 Å, 1 Sn at 2.14 Å (Si–O–Sn 140°) and 1 Ca at 2.43 Å. The shortest Ca–Si distance is 3.11 Å, Sn–Si 3.43 Å, Ca–Sn 3.51 Å and Sn–Sn 3.67 Å.", "Formation energy: −2.526 eV per atom, from fcc Ca (space group Fm-3m), grey Sn (space group Fd-3m), Si (space group Fd-3m) and O₂ molecules.", "Magnetism: no moments survive from a start with parallel spins.", "Band gap (BLYP): 3.05 eV, indirect, from the zone-boundary point k = (0.5, 0.5, 0) to Γ. The least direct gap is 3.09 eV, at Γ. Here k is in the reciprocal axes of the conventional cell."]}, "run_times": {"this_calculation": ["BLYP single point, 2 runs (16 atoms): 7 s (48 k-points, spin-polarised) and 9 s (192 k-points) on 4 vCPUs (AMD EPYC).", "BLYP relaxation (16 atoms, 48 k-points, 7 steps): 9 s on 4 vCPUs (AMD EPYC).", "BLYP single point with band energies (16 atoms, 45 k-points, bands at 117 k-points): 5 s on 16 vCPUs (AMD EPYC).", "BLYP single point with band energies (16 atoms, 45 k-points, bands at 27 k-points): 7 s on 4 vCPUs (AMD EPYC).", "Together these used 3.5 vCPU-minutes."]}}